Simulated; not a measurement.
{"formula": "RhO2", "space_group": "P4_2/mnm", "property": "shifts of the vibrations at Γ with pressure", "method": {"name": "harmonic modes at Γ, from force constants by displacements in r²SCAN, in cells with 2% less and more volume, with the shape and atoms relaxed, in the same magnetic order", "program": "The DFT code, with our own scripts for the modes and their slopes", "known_error": "In our only test on a metal, Sb, the slope was nearly twice the measured one, while in 14 insulators without moments, half of 62 measured slopes, all under 10 cm⁻¹ per GPa, were met within 0.4."}, "notes": ["A Grüneisen parameter is −d ln ν/d ln V, and a slope is that times the frequency over the bulk modulus, both at zero pressure and 0 K.", "In our tests, two codes' Grüneisen parameters differed by up to 0.15 for lines above 170 cm⁻¹, and mostly by up to 0.4 for those from 90 to 150, and none under 90 was compared. For a line near 90 cm⁻¹ that pressure softens fast, they were −5.9 and −4.4.", "In our tests on 20 non-magnetic metals in r²SCAN, 1.5 times the k-points along each axis changed the highest line's Grüneisen parameter by 3% or less in 18, and by 10 and 14% in the other two.", "The k-points can move a metal's low modes far: in our tests a denser mesh raised one by half in one metal, and made a large imaginary one real in another.", "The remaining notes are on the crystal's structure and ground state.", "Without a U, r²SCAN can turn an insulating oxide or halide with moments into a metal.", "r²SCAN can give a metal moments that are too large, or that the real one lacks, and can choose the wrong order."], "caution": "Some of these results are doubtful; see the notes after them.", "structure": {"cell": {"a": 4.495, "c": 3.089}, "sites": [["Rh", "2a", 0, 0, 0], ["O", "4f", 0.3063, 0.3063, 0]], "relaxed_in": "r²SCAN", "starting_structure": "a measured one from the Crystallography Open Database"}, "values": {"highest_mode_slope_cm-1_per_GPa": 5.0, "highest_mode_gruneisen_parameter": 1.78, "least_gruneisen_parameter_of_modes_from_50_cm-1": -5.7, "modes": [{"frequency_cm-1": 118, "symmetry": "B1g", "allowed_in": "Raman", "gruneisen_parameter": -5.7, "slope_cm-1_per_GPa": -2.6, "kinetic_energy_and_motion": "O 100%"}, {"frequency_cm-1": 211, "symmetry": "B1u", "allowed_in": "neither Raman nor infrared", "gruneisen_parameter": 1.36, "slope_cm-1_per_GPa": 1.1, "kinetic_energy_and_motion": "Rh 95%"}, {"frequency_cm-1": 300, "symmetry": "Eu", "allowed_in": "infrared", "gruneisen_parameter": 1.47, "slope_cm-1_per_GPa": 1.7, "kinetic_energy_and_motion": "Rh 90%"}, {"frequency_cm-1": 363, "symmetry": "Eu", "allowed_in": "infrared", "gruneisen_parameter": 0.71, "slope_cm-1_per_GPa": 1.0, "kinetic_energy_and_motion": "O 78%, Rh 22%"}, {"frequency_cm-1": 372, "symmetry": "A2g", "allowed_in": "neither Raman nor infrared", "gruneisen_parameter": 0.62, "slope_cm-1_per_GPa": 0.9, "kinetic_energy_and_motion": "O 100%"}, {"frequency_cm-1": 552, "symmetry": "Eg", "allowed_in": "Raman", "gruneisen_parameter": 1.47, "slope_cm-1_per_GPa": 3.1, "kinetic_energy_and_motion": "O 100%; stretches Rh–O"}, {"frequency_cm-1": 678, "symmetry": "B1u", "allowed_in": "neither Raman nor infrared", "gruneisen_parameter": 1.42, "slope_cm-1_per_GPa": 3.7, "kinetic_energy_and_motion": "O 95%; stretches Rh–O"}, {"frequency_cm-1": 683, "symmetry": "A2u", "allowed_in": "infrared", "gruneisen_parameter": 1.35, "slope_cm-1_per_GPa": 3.6, "kinetic_energy_and_motion": "O 76%, Rh 24%; stretches Rh–O"}, {"frequency_cm-1": 689, "symmetry": "A1g", "allowed_in": "Raman", "gruneisen_parameter": 2.11, "slope_cm-1_per_GPa": 5.6, "kinetic_energy_and_motion": "O 100%; stretches Rh–O"}, {"frequency_cm-1": 720, "symmetry": "Eu", "allowed_in": "infrared", "gruneisen_parameter": 2.01, "slope_cm-1_per_GPa": 5.6, "kinetic_energy_and_motion": "O 88%; stretches Rh–O"}, {"frequency_cm-1": 729, "symmetry": "B2g", "allowed_in": "Raman", "gruneisen_parameter": 1.78, "slope_cm-1_per_GPa": 5.0, "kinetic_energy_and_motion": "O 100%; stretches Rh–O"}], "bulk_modulus_GPa": 257, "percent_change_of_axes_for_1_percent_of_volume": {"a": 0.4, "c": 0.2}}, "ground_state": {"method": "r²SCAN", "program": "dft", "energy_above_hull_meV_per_atom": 0, "magnetic_order": "ferromagnetic", "kind_of_order_is_decided_in_this_method": false}, "notes_on_the_results": {"notes": ["If it's really a metal, free electrons largely hide the infrared lines.", "A separate calculation of its harmonic spectrum, by frozen waves, found no imaginary mode at its own wavevectors.", "The remaining notes are on the crystal's structure and ground state.", "The magnetic order is undecided, since the lowest states are too close to rank with confidence.", "The ground state leaves out spin–orbit coupling, which is strong on Rh, and can change or remove the moments, and with them the order and any gap."]}, "run_times": {"this_property": ["r²SCAN relaxation in a fixed cell, 5 runs (6 atoms, 1,408 k-points, spin-polarised): from 8 s to 11 s (both of those: 3 steps) on 16 vCPUs (AMD EPYC), summing to 45 s.", "r²SCAN finite-difference Γ-point phonons with their ground state, 3 runs (6 atoms, 1,408 k-points, spin-polarised): 1.8 to 2.2 min each on 16 vCPUs (AMD EPYC), summing to 5.8 min.", "Together these used 1.8 vCPU-hours."]}}